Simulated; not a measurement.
{"material": "amorphous Al₂₅Pb₁₆Si₇Te₅₂ oxide", "family": "optical oxide films and glasses", "design": {"base": "Te", "second": "Al", "second_percent": 25, "third": "Si", "third_percent": 7, "fourth": "Pb", "fourth_percent": 16}, "nominal_atomic_percent": {"Al": 9.21, "O": 63.17, "Pb": 5.89, "Si": 2.58, "Te": 19.15}, "method": "One cell of this glass, which learned potentials quenched from the melt and DFT then relaxed. One cell's values scatter about the glass's. Springs kept the hot anions from pairing. So fast a quench leaves more disorder than a real glass has, and the composition may really crystallise or unmix. VASP then calculated the cells in r²SCAN+rVV10 at one k-point, without spin. A cell counts as relaxed if no force is over 0.15 eV/Å. A learned potential proposes how the ions follow a strain or a field, and directions in which it slides are pinned. That can leave one cell's modulus a fifth too high. The moduli are Voigt's averages, an upper bound. Neighbours are counted within 1.32 times the cation's usual distance to its three nearest anions, and their means are over the cations. The mean bond length averages each kind of bond's median. The formation energy is from the elements' crystals and molecules, whose runs had their own cutoff and k-meshes, with no correction. The electrons' responses are plain r²SCAN's. The spectrum is of independent electrons on a finer mesh, with the empty bands raised by HSE06's shift. Tauc's line is fitted where α is 30,000 to 200,000 per cm, and no gap is given where it ends well below the cells' lowest transitions. The index is at 633 nm, from ε∞ in a finite field, with that spectrum's dispersion.", "check_against_measurements": {"summary": "Against measurements on dense films and bulk glasses of oxides and oxynitrides, this method's mean error, and its root-mean-square error in a change, were: density 1% low and 5% (45 cases); Young's modulus 18% low and 21% (29 cases); index 1% high and 3% (34 cases); dielectric constant κ 3% low and 37% (76 cases); Tauc gap 13% low and 23% (31 cases, and 1 with no value). Over amorphous materials of all sorts, they were 1% high and 2% for 50 bond lengths, and 1% high and 13% for 53 coordination numbers. No formation energy or thermal conductivity was compared.", "properties": {"density": {"bar": "met", "least_change_taken_as_resolved": "12%"}, "Young's modulus": {"bar": "missed, with an error in a change of 21% (23% among films), against a bar of 11% and 64% for predicting no change", "least_change_taken_as_resolved": "26%"}, "refractive index": {"bar": "missed, with an error in a change of 4.1% among films, against a bar of 3.5% and 19% for predicting no change", "least_change_taken_as_resolved": "7%"}, "dielectric constant κ": {"bar": "missed, with an error in a change of 37% (45% among films), against a bar of 15% and 90% for predicting no change", "least_change_taken_as_resolved": "57%"}, "Tauc gap": {"bar": "missed, with an error in a change of 23%, against a bar of 9% and 39% for predicting no change", "least_change_taken_as_resolved": "26%"}, "mean bond length": {"bar": "missed, with an error in a change of 2.7% among films, against a bar of 2% and 22% for predicting no change", "least_change_taken_as_resolved": "4%"}, "mean coordination number": {"bar": "missed, with an error in a change of 13% (15% among films), against a bar of 10% and 69% for predicting no change", "least_change_taken_as_resolved": "17%"}}}, "atoms_in_the_cell": {"Al": 8, "O": 62, "Pb": 6, "Si": 3, "Te": 19}, "density_g_per_cm3": 5.334, "youngs_modulus_gpa": 41.364, "mean_coordination": 4.333, "mean_bond_length_angstrom": 2.04, "formation_energy_ev_per_atom": -1.745, "bulk_modulus_gpa": 27.179, "shear_modulus_gpa": 16.594, "failures": [], "structure_from_the_learned_potential": {"cubic_cell_side_angstrom": 11.423, "positions_angstrom": {"Al": [[11.387, 4.389, 2.889], [9.864, 4.013, 8.557], [6.547, 7.275, 1.648], [1.143, 10.733, 0.84], [7.954, 6.06, 8.283], [5.279, 8.629, 10.378], [10.872, 7.011, 7.977], [8.954, 5.258, 1.105]], "O": [[0.407, 2.703, 2.133], [1.124, 6.804, 10.564], [7.988, 4.264, 0.011], [8.46, 10.298, 4.559], [2.093, 10.248, 2.258], [6.291, 6.242, 7.809], [6.663, 8.552, 6.434], [9.571, 0.64, 7.769], [6.658, 8.272, 0.119], [2.717, 7.567, 1.538], [1.995, 7.006, 5.263], [0.956, 1.401, 8.293], [8.049, 6.847, 9.842], [6.953, 3.136, 5.322], [5.276, 8.545, 8.663], [3.699, 4.775, 6.449], [3.838, 8.706, 3.724], [10.822, 9.608, 3.255], [4.11, 7.4, 10.793], [6.072, 5.882, 5.116], [11.316, 10.624, 9.469], [3.247, 5.158, 0.271], [2.279, 11.354, 11.096], [4.285, 7.384, 6.532], [5.109, 6.344, 1.605], [4.776, 4.0, 3.839], [10.338, 2.74, 9.655], [1.619, 9.649, 4.952], [9.227, 6.808, 7.324], [6.932, 0.181, 6.32], [10.886, 6.128, 3.244], [9.093, 7.802, 4.619], [8.007, 6.451, 1.926], [11.277, 3.833, 4.583], [2.603, 2.093, 4.24], [10.565, 8.126, 9.395], [1.708, 4.787, 2.478], [11.4, 1.382, 5.83], [7.976, 9.654, 9.55], [1.256, 6.824, 7.857], [6.908, 11.022, 2.474], [10.139, 6.212, 0.232], [11.249, 0.356, 1.253], [10.718, 5.48, 9.148], [5.896, 0.603, 8.749], [6.678, 1.747, 11.403], [3.767, 2.53, 1.763], [3.408, 11.213, 8.614], [0.462, 4.325, 11.251], [11.223, 8.353, 6.656], [0.383, 9.234, 0.279], [1.84, 3.667, 9.007], [9.68, 1.416, 3.312], [4.392, 1.564, 6.542], [4.849, 10.237, 10.947], [10.651, 3.725, 7.039], [6.393, 8.462, 2.947], [5.473, 3.901, 9.931], [8.189, 4.328, 8.345], [9.767, 4.044, 2.113], [8.747, 5.026, 4.929], [5.396, 10.776, 4.436]], "Pb": [[0.647, 0.243, 3.819], [7.996, 0.647, 9.724], [3.009, 5.768, 8.994], [2.231, 2.822, 6.506], [5.959, 3.614, 7.61], [8.587, 9.336, 6.917]], "Si": [[3.768, 6.649, 0.767], [11.316, 5.752, 10.685], [5.695, 7.696, 7.356]], "Te": [[2.225, 3.703, 1.048], [9.086, 9.064, 3.142], [1.999, 8.521, 3.162], [11.282, 11.366, 7.674], [4.011, 6.071, 5.119], [8.577, 8.356, 10.751], [0.848, 8.814, 9.956], [10.066, 2.719, 5.542], [7.163, 0.331, 4.336], [10.219, 6.248, 4.996], [6.23, 3.543, 0.172], [5.06, 11.329, 7.159], [10.136, 1.957, 1.576], [4.313, 2.199, 3.564], [1.715, 8.418, 6.523], [0.764, 2.459, 9.954], [3.991, 0.355, 10.307], [6.934, 4.524, 4.105], [5.191, 9.895, 2.709]]}}, "structure_relaxed_by_dft": {"cubic_cell_side_angstrom": 11.558, "positions_angstrom": {"Al": [[11.442, 4.493, 2.904], [10.012, 4.104, 8.617], [6.606, 7.328, 1.626], [1.169, 10.824, 0.863], [8.077, 6.148, 8.367], [5.327, 8.682, 10.474], [11.007, 7.134, 8.084], [9.023, 5.301, 1.084]], "O": [[0.413, 2.806, 2.17], [1.077, 6.906, 10.725], [8.046, 4.32, 11.54], [8.578, 10.431, 4.651], [2.072, 10.314, 2.308], [6.408, 6.312, 7.894], [6.772, 8.627, 6.533], [9.768, 0.576, 7.827], [6.724, 8.323, 0.077], [2.854, 7.76, 1.528], [2.054, 7.061, 5.39], [0.96, 1.428, 8.419], [8.154, 6.963, 9.913], [7.055, 3.19, 5.397], [5.375, 8.601, 8.763], [3.728, 4.859, 6.614], [3.877, 8.823, 3.781], [10.902, 9.745, 3.291], [4.154, 7.457, 10.883], [6.096, 5.904, 5.245], [11.494, 10.72, 9.546], [3.195, 5.276, 0.296], [2.332, 11.377, 11.235], [4.373, 7.457, 6.631], [5.17, 6.393, 1.548], [4.804, 4.006, 4.019], [10.502, 2.821, 9.702], [1.621, 9.673, 4.976], [9.361, 6.91, 7.428], [7.003, 0.14, 6.391], [10.894, 6.214, 3.277], [9.215, 7.933, 4.697], [8.07, 6.507, 1.888], [11.326, 3.956, 4.609], [2.648, 2.097, 4.328], [10.704, 8.233, 9.515], [1.599, 4.946, 2.436], [0.064, 1.497, 5.873], [8.063, 9.759, 9.672], [1.264, 6.958, 7.99], [7.015, 11.03, 2.579], [10.214, 6.24, 0.198], [11.51, 0.408, 1.327], [10.86, 5.571, 9.233], [6.001, 0.581, 8.843], [6.787, 1.795, 11.419], [3.725, 2.723, 1.85], [3.483, 11.312, 8.746], [0.466, 4.391, 11.314], [11.368, 8.446, 6.732], [0.35, 9.372, 0.267], [1.85, 3.725, 9.083], [9.879, 1.442, 3.336], [4.483, 1.555, 6.671], [4.898, 10.289, 11.044], [10.79, 3.8, 7.093], [6.403, 8.498, 2.939], [5.579, 3.981, 10.017], [8.331, 4.419, 8.412], [9.865, 4.091, 2.081], [8.762, 5.174, 4.993], [5.484, 10.831, 4.499]], "Pb": [[0.667, 0.183, 3.905], [8.088, 0.646, 9.796], [3.002, 5.83, 9.112], [2.339, 2.792, 6.622], [6.06, 3.73, 7.688], [8.703, 9.417, 7.028]], "Si": [[3.814, 6.743, 0.748], [11.415, 5.828, 10.794], [5.794, 7.767, 7.447]], "Te": [[2.174, 3.823, 1.064], [9.174, 9.197, 3.234], [2.068, 8.594, 3.185], [11.49, 11.491, 7.796], [4.043, 6.129, 5.269], [8.624, 8.452, 10.865], [0.843, 8.888, 10.108], [10.255, 2.761, 5.612], [7.214, 0.267, 4.425], [10.268, 6.327, 5.036], [6.31, 3.574, 0.117], [5.145, 11.463, 7.28], [10.338, 1.973, 1.614], [4.323, 2.254, 3.586], [1.718, 8.497, 6.591], [0.777, 2.54, 10.043], [4.017, 0.272, 10.46], [6.978, 4.585, 4.208], [5.264, 9.977, 2.768]]}}, "run_times": ["melt and quench on the learned potential PET-MAD-S 1.6 (with VASP's single points, to correct its pressure), 6 runs (98 to 103 atoms): 4,044 to 4,830 s each on 4 vCPUs (Intel Xeon).", "r²SCAN+rVV10 relaxation in VASP, 6 runs (98 to 103 atoms): 475 to 1,929 s each on 16 vCPUs (AMD EPYC, Intel Xeon).", "r²SCAN response to a field in VASP, 4 runs (98 to 103 atoms): 609 to 1,631 s each on 16 vCPUs (AMD EPYC, Intel Xeon).", "r²SCAN response to a field in VASP (again, by damped steps, as the Born charges had missed their sum rule), 3 runs (100 to 103 atoms): 1,778 to 2,559 s each on 16 vCPUs (AMD EPYC, Intel Xeon).", "r²SCAN+rVV10 force constants in VASP, 4 runs (98 to 103 atoms): 415 to 801 s each on 16 vCPUs (AMD EPYC, Intel Xeon).", "r²SCAN+rVV10 elastic constants in VASP, 6 runs (98 to 103 atoms): 687 to 1,783 s each on 16 vCPUs (AMD EPYC).", "HSE06 levels in VASP, 4 runs (98 to 103 atoms): 268 to 315 s each on 16 vCPUs (AMD EPYC, Intel Xeon).", "r²SCAN optical spectrum in VASP, 4 runs (98 to 103 atoms): 657 to 753 s each on 16 vCPUs (AMD EPYC, Intel Xeon)."]}